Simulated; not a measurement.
{"formula": "BaSrNF", "space_group": "R3m", "property": "surface energy and band edges", "of": {"face": "(1 0 -1 1)", "terminations": ["Ba, with F at 0.73 Å beneath it as cut", "Sr, with N at 1.32 Å beneath it as cut"]}, "method": {"name": "r²SCAN on a slab", "program": "dft"}, "notes": ["The cut breaks 7.8 Sr–F (2.68 Å), 3.9 Ba–F (3.09 Å), 3.9 Ba–N (2.65 Å) and 3.9 Sr–N (2.62 Å) bonds per nm², for the two new faces together.", "The slab's two sides differ, so its energy and stress are their means, and any pair of numbers is in the order of the terminations.", "The slab is bare and stoichiometric. A learned potential (PET-OMat) chose its cut.", "The remaining notes are on the crystal's structure and ground state.", "The gap in r²SCAN is typically 20 to 30% too narrow, by our tests."], "caution": "Some of these results are doubtful; see the notes after them.", "structure": {"cell": {"a": 3.795, "c": 19.904}, "sites": [["Ba", "3a", 0, 0, 0], ["Sr", "3a", 0, 0, 0.1864], ["N", "3a", 0, 0, 0.5921], ["F", "3a", 0, 0, 0.776]], "relaxed_in": "r²SCAN", "starting_structure": "a calculated one from the Alexandria database", "slab": {"atoms": 28, "thickness_A": 22.7, "surface_cell": {"a": 3.79, "b": 6.99, "gamma": 105.8}}}, "values": {"mean_surface_energy_J_per_m2": null, "ionisation_energy_eV": null, "electron_affinity_eV": null}, "ground_state": {"method": "r²SCAN", "program": "dft", "energy_above_hull_meV_per_atom": 16, "magnetic_order": "none"}, "notes_on_the_results": {"notes": ["As cut, the slab has an electric field inside, from a polar cut or from charge that passes between its sides, and it wasn't relaxed. Another termination of this face needn't have one. Such a field tilts a slab's levels, and makes its energy depend on its thickness. So its figures are unreliable, and none is given as a value."], "on_the_method": {"known_error": "None applies, since it gives no value."}}, "run_times": {"this_property": ["The learned potential PET-OMat, first guess at the structure, which DFT may not use (4 atoms): 13 s on 4 vCPUs (AMD EPYC).", "The learned potential PET-OMat, screening and relaxations of candidate slabs, 6 runs (at most 128 atoms): from 26 s (1 face) to 2.3 min (13 faces) on 16 vCPUs (AMD EPYC), summing to 5.3 min.", "r²SCAN single point, 19 runs: from 11 s (24 atoms, 24 k-points, cell with vacuum) to 4.1 min (80 atoms, 40 k-points, cell with vacuum) on 16 vCPUs (AMD EPYC), summing to 20 min.", "r²SCAN single point, 15 runs: from 6 s (4 atoms, 144 k-points) to 98 s (4 atoms, 2,400 k-points) on 4 vCPUs (AMD EPYC), summing to 6.9 min.", "r²SCAN relaxation in a fixed cell, 2 runs (cell with vacuum): 20 s (28 atoms, 9 k-points, 5 steps) and 66 s (40 atoms, 16 k-points, 8 steps) on 16 vCPUs (AMD EPYC).", "r²SCAN single point with band energies (40 atoms, 25 k-points, bands at 20 k-points, cell with vacuum): 64 s on 16 vCPUs (AMD EPYC).", "r²SCAN single point with band energies (4 atoms, 108 k-points, bands at 1 k-point): 5 s on 4 vCPUs (AMD EPYC).", "HSE06 single point with band energies (4 atoms, 108 k-points, bands at 2 k-points): 11 s on 16 vCPUs (AMD EPYC).", "HSE06 single point (28 atoms, 9 k-points, cell with vacuum): 43 s on 16 vCPUs (AMD EPYC).", "Together these used 8.2 vCPU-hours.", "These runs were for 9 cuts of its faces together."]}}